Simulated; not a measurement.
{"formula": "YAg", "space_group": "Pm-3m", "property": "optical response and colour of a metal", "method": {"name": "r²SCAN", "program": "dft", "known_error": "In our tests on 21 metals, its reflectance near 633 nm missed the measured one by 4 percentage points in the median, but by 19 to 28 in copper, TiN and AuAl₂, and in an earlier test by 38 in VN."}, "notes": ["The spectrum is that of independent particles, without local fields or spin–orbit coupling. The free electrons' damping isn't calculated, but taken as 0.1 eV. The transitions between bands are smeared by 0.1 eV, and their lifetimes, which would smooth peaks and dips, are left out.", "A reflectance is a flat surface's at normal incidence, and the colour is that of its mirror reflection in daylight. They and ε are means over polarisations. The film is free-standing and has that mean ε, and the sunlight is AM1.5G. The sphere is far smaller than the wavelength, and a value for a range is a mean over photon energy.", "r²SCAN puts the filled d bands of Ag too high, so any transitions from them begin too low, in a true metal by some tenths of an eV.", "The lowest plasmon is taken as the first energy at which ε₁ rises through zero with an ε₂ under 2, or under 5 if that zero is sharp. The strongest peak of energy loss can lie far higher. Over 8 eV ε₁ often grazes zero, so the plasmon can be many eV wide, and another zero could have counted. Its energy hasn't been tested against measurement."], "caution": "The crystal's structure or ground state is in some doubt; see the notes after the results.", "structure": {"cell": {"a": 3.625}, "sites": [["Y", "1a", 0, 0, 0], ["Ag", "1b", 0.5, 0.5, 0.5]], "relaxed_in": "r²SCAN", "starting_structure": "a measured one from the Crystallography Open Database"}, "values": {"unscreened_plasma_energy_of_free_electrons_eV": 5.09, "lowest_plasmon_eV": 11.4, "interband_onset_eV": null, "reflectance_percent": {"450 nm": 35, "550 nm": 39, "633 nm": 51, "650 nm": 54}, "permittivity_at_633_nm": {"ε1": -3.6, "ε2": 6.2}, "interband_ε2": {"0.5 eV": 54, "0.75 eV": 53, "1 eV": 22, "1.25 eV": 9.1, "1.5 eV": 6.3, "2 eV": 5.9, "3 eV": 5.6, "5 eV": 5.3}, "plasmonic_quality_−ε1/ε2_at_633_nm": 0.58, "colour_CIELAB": {"L*": 70, "a*": 8, "b*": 7, "C*": 11}, "sunlight_absorbed_by_an_opaque_piece_percent": 38, "daylight_through_a_10_nm_film_percent": 54, "absorption_of_a_small_sphere_in_water_um2_per_um3": {"400 to 700 nm": 34, "700 to 1350 nm": 7.5}, "mean_interband_ε2_from_800_to_2500_nm": 28}, "ground_state": {"method": "r²SCAN", "program": "dft", "energy_above_hull_meV_per_atom": 0, "magnetic_order": "none"}, "notes_on_the_results": {"notes": ["The mean ε₁ first rises through zero at 2.43 eV, but with an ε₂ of 6.6 that is too damped to count as a plasmon. The lowest zero that is sharp, or has little loss, is the plasmon at 11.40 eV.", "Up to 8 eV, the mean ε₂ of the transitions between bands has local peaks of 57 at 0.6 eV, 8.3 at 4.3 eV and 8.6 at 6.0 eV. It is already over 1 at 0.3 eV, the lowest energy that is looked at, so no onset is given. A clear window, in which it stays under 1 just above the plasmon, is looked for only where the plasmon lies under 5 eV.", "Between 0.5 and 5 eV, a small sphere of it in water absorbs with its most prominent peak at 2.96 eV, where its cross-section for each volume is 37 μm² per μm³ and ε is 0.43 + 5.8i. By 5 eV that cross-section has risen further, to 74. The sphere's plasmon needs ε₁ near −3.5 and a small ε₂.", "The remaining notes are on the crystal's structure and ground state.", "Learned potentials relaxed some other structures of this formula and put them higher, and DFT didn't calculate them, so one may still be lower."]}, "run_times": {"this_property": ["r²SCAN single point with independent-particle optics (2 atoms, 1,372 k-points, 20 empty bands): 13 s on 4 vCPUs (Intel Xeon)."]}}